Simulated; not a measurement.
{"formula": "Au7GaSn2Sb2", "space_group": "I4/mmm", "property": "orbital make-up of the electronic states", "method": {"name": "r²SCAN, with Löwdin's projections of the states", "program": "our DFT code", "known_error": "In our tests on 61 crystals, our DFT code and VASP agreed within 0.05 eV on a centre and 1 point on a share nine times in ten, but another choice of orbitals often changes a share by 10 to 60% of itself, and typically moves a centre by 0.1 eV, or by 0.3 for an early metal's d and 0.7 for a metal's p."}, "notes": ["Our DFT code projects the states on free atoms' orbitals, made orthogonal by Löwdin's method, and our own script averages over energy, so counts and shares are approximate.", "A shell's centre is the mean energy of the middle 80% of its filled states, over all its element's atoms, and its marks are the means around their 10% and 90% points. Its count includes its share of the bonds, so a formally empty shell has one too.", "Energies are from the Fermi level, and states are counted down to −12 eV, or −17 for Ga 4s, Ga 4p, Sn 5s, Sn 5p, Sb 5s and Sb 5p. A shell may have gaps between its marks, so its centre is a mean and needn't be a level. Weight in a distant band can pull a mark far out, and the centre too.", "Densities of states are of both spins, and are converged to about 5%, except beside narrow peaks and in dips. Those at the Fermi level are averaged over about 0.1 eV, so beside a steep edge they take in its tail.", "The rest of the states lies in shells that aren't named, such as most elements' outer s, or in no orbital, as between the atoms. Most metals' empty p shells aren't projected on, so their neighbours' counts and shares take in part of that weight.", "These states are calculated without spin–orbit coupling, which would split Au 5d, Sb 5p and Sn 5p."], "values": {"filled_shells": {"Au 5d": {"electrons_per_atom": 9.6, "centre_eV": -4.92, "lower_mark_eV": -6.5, "upper_mark_eV": -3.2}, "Ga 4s": {"electrons_per_atom": 1.5, "centre_eV": -6.22, "lower_mark_eV": -9.3, "upper_mark_eV": -1.1}, "Ga 4p": {"electrons_per_atom": 2.4, "centre_eV": -4.27, "lower_mark_eV": -7.6, "upper_mark_eV": -0.5}, "Sn 5s": {"electrons_per_atom": 1.7, "centre_eV": -7.34, "lower_mark_eV": -9.6, "upper_mark_eV": -2.1}, "Sn 5p": {"electrons_per_atom": 2.6, "centre_eV": -3.24, "lower_mark_eV": -6.8, "upper_mark_eV": -0.5}, "Sb 5s": {"electrons_per_atom": 1.9, "centre_eV": -9.26, "lower_mark_eV": -11.1, "upper_mark_eV": -3.1}, "Sb 5p": {"electrons_per_atom": 3.3, "centre_eV": -3.26, "lower_mark_eV": -6.4, "upper_mark_eV": -0.5}}, "states_at_the_fermi_level_per_eV_per_atom": 0.4, "mean_states_per_eV_per_atom_in_ranges_from_the_fermi_level": {"−1.5 to 0 eV": 0.37, "−0.3 to 0 eV": 0.42, "0 to 0.3 eV": 0.39, "0 to 1.5 eV": 0.39}, "shares_at_the_fermi_level_percent": {"Sb 5p": 27, "Sn 5p": 21, "Au 5d": 17, "Ga 4p": 10, "Ga 4s": 3, "Sn 5s": 3, "Sb 5s": 1, "the rest": 17}, "states_at_the_fermi_level_per_eV_per_atom_of_its_element": {"Au 5d": 0.12, "Ga 4s": 0.17, "Ga 4p": 0.49, "Sn 5s": 0.071, "Sn 5p": 0.49, "Sb 5s": 0.034, "Sb 5p": 0.65}}, "structure": {"cell": {"a": 4.103, "c": 32.323}, "sites": [["Au", "2a", 0, 0, 0], ["Au", "4e", 0, 0, 0.2037], ["Au", "8g", 0, 0.5, 0.0642], ["Ga", "2b", 0, 0, 0.5], ["Sn", "4e", 0, 0, 0.1208], ["Sb", "4e", 0, 0, 0.2873]], "relaxed_in": "r²SCAN", "starting_structure": "a calculated one from the Alexandria database"}, "ground_state": {"method": "r²SCAN", "program": "our DFT code", "energy_above_hull_meV_per_atom": 89, "magnetic_order": "none"}, "notes_on_the_results": {"notes": ["Within 1.5 eV of the Fermi level the density of states, per eV and atom and averaged over about 0.1 eV, is highest (0.45) at +0.55 eV. Within 1.5 eV of the Fermi level it is lowest (0.28) at −0.95 eV."]}, "run_times": {"this_property": ["Our DFT code, r²SCAN single point with density of states (12 atoms, 9×9×9 k-mesh, 16×16×16 k-mesh for the density of states): 2.2 min on 16 vCPUs (Intel Xeon)."]}}